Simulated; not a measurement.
{"formula": "BeGeP2", "space_group": "I-42d", "property": "dielectric response", "method": {"name": "r²SCAN perturbation theory, at 0 K", "program": "dft", "known_error": "In our tests against measurements, in r²SCAN, electronic permittivities of main-group and closed-shell compounds were typically 4% too high (65 crystals), and static ones under 20 were 4% off (85, mostly measured at room temperature)."}, "notes": ["In our tests on crystals that have gaps under 1.5 eV and no Pb or Bi, the electronic permittivity was up to 40% off.", "The indices and the reflectance, at normal incidence, hold well below the gap and above the vibrations, and the polarisability is by Clausius and Mossotti's relation. A single permittivity is a mean over directions, and the single index and the reflectance follow from the mean electronic permittivity. The principal indices are listed lowest first, and the birefringence is their spread.", "Tensors have x along a and y in the plane of a and b, and a Born tensor is that of the atom at its site's listed position, with a row for each direction of the field.", "The listed frequencies are harmonic, at Γ and transverse, with each degenerate set given once. Stability away from Γ wasn't calculated.", "The static permittivity is for a cell that keeps its shape, so it leaves out any part from a piezoelectric strain.", "The remaining notes are on the crystal's structure and ground state.", "The gap in r²SCAN is typically 20 to 30% too narrow, by our tests."], "structure": {"cell": {"a": 5.185, "c": 10.398}, "sites": [["Be", "4a", 0, 0, 0], ["Ge", "4b", 0, 0, 0.5], ["P", "8d", 0.2245, 0.25, 0.125]], "relaxed_in": "r²SCAN", "starting_structure": "a calculated one from the Materials Project"}, "values": {"static_permittivity": 10.7, "electronic_permittivity": 9.57, "ionic_permittivity": 1.16, "refractive_index": 3.09, "principal_refractive_indices": [3.087, 3.096, 3.096], "birefringence": 0.008, "reflectance_below_the_gap": 0.261, "electronic_polarisability_Å3_per_formula_unit": 12.4, "static_permittivity_tensor": [[10.6, 0, 0], [0, 10.6, 0], [0, 0, 10.9]], "electronic_permittivity_tensor": [[9.58, 0, 0], [0, 9.58, 0], [0, 0, 9.53]], "born_charges_e": [{"site": "Be", "mean": 0.99, "tensor": [[0.98, 0.24, 0], [-0.24, 0.98, 0], [0, 0, 1.01]]}, {"site": "Ge", "mean": 1.97, "tensor": [[1.92, -0.33, 0], [0.33, 1.92, 0], [0, 0, 2.06]]}, {"site": "P", "mean": -1.48, "tensor": [[-1.34, 0, 0], [0, -1.56, -0.14], [0, -0.31, -1.54]]}], "infrared_active_frequencies_cm-1": [145, 212, 231, 347, 383, 403, 529, 579, 601], "permittivity_that_each_adds": [0.0, 0.23, 0.17, 0.1, 0.11, 0.07, 0.06, 0.27, 0.15], "other_optical_frequencies_cm-1": [189, 328, 334, 377, 382, 588], "highest_polar_longitudinal_frequency_cm-1": 616}, "ground_state": {"method": "r²SCAN", "program": "dft", "energy_above_hull_meV_per_atom": 0, "magnetic_order": "none"}, "notes_on_the_results": {"notes": ["Of the 1.16 that the ions add to the mean permittivity, 0.27 comes from the vibration at 579 cm⁻¹ (kinetic energy 80% Be and 20% P), 0.23 from that at 212 cm⁻¹ (51% P, 31% Ge and 18% Be) and 0.17 from that at 231 cm⁻¹ (70% P, 16% Ge and 14% Be). The polar vibrations' mean frequency, weighted by what each adds and taken over inverse squares, is 314 cm⁻¹.", "The lowest optical vibration's kinetic energy is 70% Ge and 27% P, and the highest one's 76% Be and 23% P."]}, "run_times": {"this_property": ["r²SCAN DFPT Γ-point phonons, permittivity and Born charges with their ground state (8 atoms, 147 k-points, 256-point k-mesh for the field's response in a reduced basis): 1.8 min on 16 vCPUs (AMD EPYC)."]}}